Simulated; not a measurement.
{"formula": "Sc6P2OS3", "space_group": "C2/m", "property": "electric field gradients and quadrupole couplings", "method": {"name": "r²SCAN", "program": "dft", "known_error": "In our tests on 74 crystals, 83 quadrupole couplings of various elements lay typically 10% from the measured ones, and within 25% four times in five, though small ones can be far off."}, "notes": ["The gradients are for atoms at rest. Vzz is the tensor's principal value of largest size. A coupling is the size of eQVzz/h, for the isotope's tabulated quadrupole moment Q (Stone, IAEA, INDC(NDS)-0833, 2021). A site's number counts its element's sites in the structure's order."], "caution": "Some of these results are doubtful; see the notes after them.", "structure": {"cell": {"a": 15.923, "b": 3.627, "c": 7.304, "beta": 104.11}, "sites": [["Sc", "4i", 0.1465, 0, 0.0767], ["Sc", "4i", 0.1664, 0, 0.5771], ["Sc", "4i", 0.4986, 0, 0.777], ["P", "4i", 0.3347, 0, 0.6717], ["O", "2a", 0, 0, 0], ["S", "2c", 0, 0, 0.5], ["S", "4i", 0.3329, 0, 0.1632]], "relaxed_in": "r²SCAN", "starting_structure": "a calculated one from the Alexandria database"}, "values": {"sites": {"Sc1": {"Vzz_1e21_V_per_m2": 3.37, "asymmetry": 0.21, "Vzz_axis": "towards a neighbouring O", "isotope": "45Sc", "quadrupole_coupling_size_MHz": 17.9, "highest_NQR_line_MHz": 3.83}, "Sc2": {"Vzz_1e21_V_per_m2": 0.22, "asymmetry": 0.17, "Vzz_axis": "at 58° to its shortest bond (to P)", "isotope": "45Sc", "quadrupole_coupling_size_MHz": 1.14, "highest_NQR_line_MHz": 0.245}, "Sc3": {"Vzz_1e21_V_per_m2": -4.59, "asymmetry": 0.07, "Vzz_axis": "along its bonds to P and S", "isotope": "45Sc", "quadrupole_coupling_size_MHz": 24.4, "highest_NQR_line_MHz": 5.23}, "P": {"Vzz_1e21_V_per_m2": 0.37, "asymmetry": 0.02}, "O": {"Vzz_1e21_V_per_m2": -1.96, "asymmetry": 0.6, "isotope": "17O", "quadrupole_coupling_size_MHz": 1.21, "highest_NQR_line_MHz": 0.343}, "S1": {"Vzz_1e21_V_per_m2": 2.67, "asymmetry": 0.74, "isotope": "33S", "quadrupole_coupling_size_MHz": 4.48, "highest_NQR_line_MHz": 2.44}, "S2": {"Vzz_1e21_V_per_m2": 1.47, "asymmetry": 0.82, "isotope": "33S", "quadrupole_coupling_size_MHz": 2.47, "highest_NQR_line_MHz": 1.36}}}, "ground_state": {"method": "r²SCAN", "program": "dft", "energy_above_hull_meV_per_atom": 104, "magnetic_order": "none"}, "notes_on_the_results": {"notes": ["At Sc2, a coarser mesh of k-points changes the gradient by 7%.", "At P, O, S1 and S2, a coarser mesh of k-points may change the gradient by up to a quarter, or by 0.04 × 10²¹ V/m² where it is small.", "Where the asymmetry is near 1, Vzz's sign and axis say little."]}, "run_times": {"this_property": ["r²SCAN single point with electric field gradients, 2 runs (12 atoms): 21 s (450 k-points) and 34 s (972 k-points) on 16 vCPUs (Intel Xeon)."]}}